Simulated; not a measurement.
{"formula": "Ti5NbBi2", "space_group": "P-4m2", "property": "surface energy and work function", "of": {"face": "(1 1 0)", "terminations": ["2 Bi, with 2 Ti at 0.93 Å beneath it as cut", "2 Ti, with TiNb at 0.95 Å beneath it as cut"]}, "method": {"name": "r²SCAN on a slab", "program": "dft", "known_error": "In our r²SCAN tests on four faces of Fe and Ni, work functions were 0.25 to 1.0 eV too low, and Fe's mean surface energy matched measurement; other magnets' are untested."}, "notes": ["The slab was started in the crystal's magnetic order, and no other was tried at the face.", "The surface stress is rough: in our test on one face of a metal, it went from 0.8 to 1.9 N/m with the mesh and the thickness.", "The moments are sizes, for each element's outermost atoms, however deep those lie. Each is within a sphere whose radius is about 0.4 of its atom's shortest bond, so a change in that bond at the face changes the value by that alone.", "The cut breaks 25.0 Ti–Bi (2.94 to 2.98 Å), 15.0 Ti–Ti (2.63 to 3.28 Å), 10.0 Ti–Nb (3.22 Å) and 5.0 Nb–Bi (3.01 Å) bonds per nm², for the two new faces together.", "The slab's two sides differ, so its energy and stress are their means, and any pair of numbers is in the order of the terminations.", "The slab is bare and stoichiometric. A learned potential (PET-OMat) chose its cut and starting positions, from which r²SCAN relaxed it, with its middle held. A reconstruction may have been missed, and no other thickness was tried.", "The values leave out spin–orbit coupling.", "The remaining notes are on the crystal's structure and ground state.", "r²SCAN can give a metal moments that are too large, or that the real one lacks, and can choose the wrong order."], "caution": "Some of these results are doubtful; see the notes after them.", "values": {"mean_surface_energy_J_per_m2": 1.47, "work_function_eV": [4.31, 3.42], "mean_tensile_surface_stress_averaged_over_directions_N_per_m": 2.4, "outer_atoms_move_out_from_slab_middle_A": [{"Bi": -0.02}, {"Ti": -0.08}], "moment_within_spheres_of_topmost_atoms_μB": [{"Ti": 0.88}, {"Ti": 1.25}], "their_moment_within_spheres_in_the_crystal_μB": [{"Ti": 0.68}, {"Ti": 0.68}]}, "structure": {"cell": {"a": 5.321, "c": 5.318}, "sites": [["Ti", "1a", 0, 0, 0], ["Ti", "4k", 0.2473, 0.5, 0.2643], ["Nb", "1d", 0, 0, 0.5], ["Bi", "2g", 0, 0.5, 0.7628]], "relaxed_in": "r²SCAN", "starting_structure": "a guess, made by putting other elements into another crystal's structure, and relaxing or resizing it with learned potentials", "slab": {"atoms": 24, "thickness_A": 11.3, "surface_cell": {"a": 5.32, "b": 7.53, "gamma": 90.0}}}, "ground_state": {"method": "r²SCAN", "program": "dft", "energy_above_hull_meV_per_atom": 26, "magnetic_order": "ferromagnetic"}, "notes_on_the_results": {"notes": ["Another cut of this face, which the learned potential puts about as low or lower, wasn't calculated to the end or failed a check."]}, "run_times": {"this_property": ["The learned potential PET-OMat, first guess at the structure, which DFT may not use (8 atoms): 9 s on 4 vCPUs (AMD EPYC).", "The learned potential PET-OMat, screening and relaxations of candidate slabs, 3 runs (at most 96 atoms): from 35 s (1 face) to 2.6 min (12 faces) on 16 vCPUs, summing to 3.8 min.", "r²SCAN relaxation in a fixed cell, 6 runs (spin-polarised, cell with vacuum): from 71 s (16 atoms, 49 k-points, 7 steps) to 4.2 min (32 atoms, 25 k-points, 7 steps) on 16 vCPUs (Intel Xeon), summing to 17 min.", "r²SCAN single point, 11 runs (spin-polarised): from 33 s (8 atoms, 1,573 k-points) to 8.6 min (32 atoms, 64 k-points, cell with vacuum) on 16 vCPUs (Intel Xeon), summing to 35 min.", "Together these used 15 vCPU-hours.", "These runs were for 6 cuts of its faces together."]}}